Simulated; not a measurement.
{"formula": "Re4O9Cl8", "space_group": "P-1", "property": "Bader charges", "method": {"name": "r²SCAN+rVV10, with Bader's analysis of the density", "program": "our DFT code", "known_error": "In our tests on over 100 crystals, our DFT code's and VASP's mean charges of an element differed by 0.01 e in the median, and by about 0.3 e at most, in perchlorates, where our DFT code's match a calculation with all the electrons."}, "notes": ["Sites are numbered by element in the order of the structure's list, and are given only where an element's atoms differ by 0.05 e or more.", "A Bader charge is not an oxidation state: in a salt it's usually smaller, and in an alloy it also counts how the atoms share the space.", "Our own script averages the atoms' charges, and gives any maximum of the density on a bond between two like atoms of a non-metal or metalloid to those atoms.", "The values leave out spin–orbit coupling."], "caution": "The crystal's structure or ground state is in some doubt; see the notes after the results.", "structure": {"cell": {"a": 5.892, "b": 6.015, "c": 12.574, "alpha": 76.68, "beta": 88.55, "gamma": 84.24}, "sites": [["Re", "2i", 0.1291, 0.6702, 0.3506], ["Re", "2i", 0.1521, 0.8961, 0.8886], ["O", "1a", 0, 0, 0], ["O", "2i", 0.1028, 0.7992, 0.2137], ["O", "2i", 0.1294, 0.4017, 0.598], ["O", "2i", 0.3086, 0.4289, 0.3638], ["O", "2i", 0.3319, 0.6879, 0.9582], ["Cl", "2i", 0.1581, 0.2934, 0.1334], ["Cl", "2i", 0.2514, 0.856, 0.7138], ["Cl", "2i", 0.2741, 0.901, 0.4375], ["Cl", "2i", 0.3701, 0.2027, 0.855]], "relaxed_in": "r²SCAN+rVV10", "starting_structure": "a calculated one from the Materials Project"}, "values": {"mean_charges_e": {"Re": 2.63, "O": -0.79, "Cl": -0.43}, "charges_of_unlike_sites_e": {"Re1": 2.78, "Re2": 2.48, "O1": -0.93, "O2": -0.89, "O3": -0.79, "O4": -0.75, "O5": -0.64, "Cl1": -0.43, "Cl2": -0.49, "Cl3": -0.36, "Cl4": -0.44}, "mean_basin_volumes_Å3": {"Re": 11.6, "O": 16.3, "Cl": 29.7}}, "ground_state": {"method": "r²SCAN+rVV10", "program": "our DFT code", "energy_above_hull_meV_per_atom": 15, "magnetic_order": "none"}, "notes_on_the_results": {"notes": ["The remaining notes are on the crystal's structure and ground state.", "In our tests on crystals of molecules, so narrow a gap in r²SCAN+rVV10 was typically 25 to 40% narrower than HSE06's."]}, "run_times": {"this_property": ["Our DFT code, r²SCAN+rVV10 single point with Bader charges (21 atoms, 96 k-points): 28 s on 16 vCPUs (AMD EPYC)."]}}